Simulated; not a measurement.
{"material": "amorphous Hf₇₇La₁₈Si₅ oxide", "nominal_atomic_percent": {"Hf": 26.46, "La": 6.19, "O": 65.64, "Si": 1.72}, "how_its_cells_were_made": "The learned potential PET-MAD-S 1.6 cooled 6 melts of about 99 atoms (starting temperature 4300 to 4500 K) at 95 to 99 K/ps, with its pressure corrected to DFT's, to 45% of their starting temperature, and then to 300 K in a few ps. VASP, in r²SCAN+rVV10 without spin, then relaxed each glass's atoms and volume at 0 K. Springs kept the hot anions from pairing. So fast a quench leaves more disorder than a real glass has, and the composition may really crystallise or unmix.", "cell": "Number 2 of 6. One cell's values scatter about the glass's.", "atoms_in_the_cell": {"Hf": 26, "La": 6, "O": 65, "Si": 2}, "structure": {"method": "A learned potential's quench, last relaxed in r²SCAN+rVV10 by our DFT code.", "cubic_cell_side_angstrom": 10.794, "positions_angstrom": {"Hf": [[7.05, 10.24, 9.91], [10.39, 0.71, 4.92], [3.97, 9.68, 9.25], [7.57, 4.79, 6.73], [3.12, 9.22, 4.91], [9.27, 8.07, 5.2], [9.78, 0.4, 7.95], [0.3, 5.67, 1.08], [3.49, 5.18, 6.79], [3.53, 5.43, 2.49], [3.94, 8.81, 1.46], [7.3, 1.59, 6.02], [1.19, 5.95, 4.83], [6.51, 4.59, 1.37], [4.93, 3.13, 4.41], [0.24, 3.22, 7.18], [1.86, 0.51, 0.3], [3.15, 3.76, 9.92], [1.44, 2.86, 2.32], [8.1, 7.48, 1.42], [6.25, 9.51, 6.74], [9.57, 6.29, 8.71], [0.55, 8.59, 2.7], [10.26, 9.03, 10.32], [2.48, 6.97, 10.01], [1.14, 8.4, 7.25]], "La": [[5.83, 6.47, 9.28], [7.4, 10.7, 2.9], [9.3, 2.72, 0.02], [8.99, 3.97, 3.72], [3.22, 1.41, 7.0], [6.1, 6.88, 4.4]], "O": [[4.55, 7.21, 2.53], [3.47, 3.53, 5.78], [4.71, 2.85, 8.97], [2.46, 9.02, 2.96], [10.48, 3.89, 1.82], [3.63, 5.59, 8.87], [7.67, 3.04, 1.8], [7.66, 0.09, 7.69], [2.5, 2.55, 0.51], [8.65, 1.44, 4.16], [1.36, 8.1, 5.11], [8.7, 7.82, 9.92], [2.28, 9.92, 6.52], [2.81, 0.59, 9.32], [10.15, 7.31, 6.9], [10.43, 2.11, 8.83], [9.99, 9.88, 6.27], [10.09, 9.7, 3.78], [2.09, 3.57, 8.05], [9.12, 10.69, 9.86], [1.77, 6.22, 6.82], [7.05, 3.47, 5.1], [6.13, 8.81, 8.74], [2.88, 8.17, 8.35], [5.32, 1.83, 5.89], [9.73, 5.2, 10.43], [0.75, 1.7, 3.71], [4.35, 4.72, 0.7], [0.37, 9.86, 1.12], [4.77, 10.6, 7.66], [8.28, 5.84, 5.2], [0.52, 7.39, 9.39], [1.66, 5.08, 10.52], [3.19, 0.45, 1.81], [3.27, 5.93, 4.66], [7.08, 2.95, 7.77], [0.3, 1.59, 0.97], [7.83, 8.22, 3.31], [7.5, 8.14, 6.04], [9.51, 4.54, 7.63], [7.71, 6.24, 8.06], [6.77, 4.08, 10.12], [9.32, 1.92, 6.46], [1.51, 5.06, 2.82], [0.36, 9.81, 8.65], [6.86, 1.48, 9.99], [0.82, 1.38, 6.5], [10.48, 6.89, 3.76], [2.5, 9.3, 10.78], [3.42, 0.4, 4.47], [4.79, 8.48, 5.67], [5.48, 4.77, 3.19], [2.03, 7.01, 1.31], [0.25, 4.25, 5.34], [10.17, 7.53, 1.25], [5.04, 9.85, 2.91], [3.31, 3.35, 3.08], [5.19, 10.1, 0.07], [5.54, 5.48, 6.62], [4.28, 7.69, 10.54], [5.39, 1.6, 3.09], [7.74, 9.47, 0.89], [8.05, 5.62, 2.33], [6.58, 6.53, 0.61], [6.83, 10.61, 5.16]], "Si": [[4.22, 0.49, 3.06], [6.32, 2.79, 9.21]]}}, "density": {"method": "The volume that VASP's r²SCAN+rVV10 gave after the learned potential's quench.", "known_error": "It was 4% from the measured density (root mean square) in 45 oxide glasses and dense films.", "g_per_cm3": 8.68}, "thermal_conductivity": {"method": "Calculated by the harmonic theory of Allen and Feldman, in r²SCAN+rVV10 without spin, by our plane-wave PAW DFT code. That relaxed the cell's atoms again at its volume, to 0.003 eV/Å, and found its force constants by perturbation theory, at 500 eV and Γ. They were interpolated to 4×4×4 wavevectors, with the long-ranged forces of the Born charges. A mode's diffusivity sums its couplings to the others by the heat flux, and we gave that sum's delta function a Gaussian's standard deviation of 1.1 meV, which is four spacings of the lower half of the modes. The modes have Bose–Einstein statistics, and the structure is frozen at every temperature. Anharmonicity, the long free paths of sound waves, any electrons' heat and a film's interfaces are left out.", "known_error": "It usually reads low, and it failed its check on films. For about 55 bulk oxide glasses at room temperature, it gave a median 0.8 of the measured value, and 0.65 to 1.1 for eight in ten. About a quarter of those were measured as diffusivities, which we multiplied by our own heat capacities. For 19 oxide and nitride films the median was 0.8 too, but that range was 0.5 to 1.6, and it predicted the changes between one laboratory's films no better than assuming none. In–Zn and In–Ga–Zn oxides read 0.45 to 0.75, and no oxide of Hf or Zr could be checked. Other temperatures are nearly unchecked, and the cold values can be much lower still, as Si₃N₄'s was at 100 K.", "at_300_k_w_per_m_k": 0.828, "along_x_y_and_z_at_300_k_w_per_m_k": [0.793, 0.829, 0.862], "by_temperature_w_per_m_k": {"100 K": 0.433, "150 K": 0.584, "200 K": 0.694, "250 K": 0.773, "300 K": 0.828, "400 K": 0.896, "500 K": 0.934, "600 K": 0.956}}, "dielectric_response": {"method": "Perturbation theory in r²SCAN+rVV10 by our DFT code, on a shifted 2×2×2 mesh, with the ions' part from the harmonic modes at Γ. One soft mode can dominate that part in a cell.", "known_error": "These weren't themselves checked against measurements. In 356 oxide cells both constants were a median 2% above those of a method in VASP, whose static constant erred by about 25% against measured oxides. That one was 1.6 to 1.8 times too high for five of nine films with much La or Zr, and only 0.4 to 0.6 of the four highest measured constants, those of Nb₂O₅, SrTa₂O₆, LaLuO₃ and a bismuth borate.", "electronic_dielectric_constant": 4.31, "static_dielectric_constant": 20.9, "mean_born_charges_e": {"Hf": 4.88, "La": 4.35, "O": -2.46, "Si": 3.56}}, "run_times": ["r²SCAN+rVV10 relaxation, perturbation theory with a field and Allen–Feldman sums in our DFT code (99 atoms): 773 s on 16 vCPUs (AMD EPYC)."]}